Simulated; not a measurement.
{"step": "Cu(iPr-amd)* → Cu(CH3CH(CH3)NC(CH3)NC(CH3)CH3)* + H*", "abbreviations": {"iPr-amd": "N,N'-diisopropylacetamidinate, C8H17N2"}, "face": "Cu(111)", "about": "Part of a network of reactions for the thermal atomic layer deposition of Cu on itself. The slab was cut from the crystal at rev-vdW-DF2's lattice (a = 3.608 Å), and is 6.2 Å thick, with its lowest 50% of atoms held. In rev-vdW-DF2's tests of this slab with Cl, CO and an adatom, a finer k-mesh than the energies' moved an energy of adsorption by up to 0.02 eV (1.4%), a wider cell (where the site was the same) by 0.03 eV (2.2%), and more held layers by 0.04 eV (3.0%), where the percentages are of those energies' mean size.", "method": "Plane-wave PAW DFT in our DFT code. rev-vdW-DF2 made the structures and vibrations, from starts that learned potentials proposed, and r²SCAN+rVV10, optB88-vdW and RPBE are single points on those structures. optB88-vdW is close kin to rev-vdW-DF2, so their agreement shows little, and RPBE has no dispersion, so it binds large fragments too weakly. A star marks what is adsorbed. Each fragment is alone in its cell on a clean face, where a film that grows is crowded and rough. Energies are electronic, with no zero-point energy unless they say so. The slab is Cu100, with its lowest 50 atoms held, in a cell of 1.41 nm² by 25 Å, with a dipole correction. Its k-mesh is 2×2 shifted for structures and 3×3 shifted for energies, which are extrapolated from a Gaussian smearing of 0.2 eV. Each energy had a search for lower electronic states. rev-vdW-DF2's also tested for a magnet, and the other methods have spin only where it found one. Wavenumbers are with the slab held still, so by the reduced mass the stretch of a bond to one of its atoms is too low, by up to about half where that atom is much the lighter. Reactants and products are each at their lowest found, and apart, from runs that aren't among those timed here. For a metal complex that any cycle doses, a whole silane, H2, O2, O3 and N2O, that is only among the forms in which it lands from the gas. Free molecules and solids were relaxed in rev-vdW-DF2 too, in cells and meshes of their own, and each method has one cutoff for them and the slab. Atoms count as bonded within 1.22 times the sum of their covalent radii plus 0.1 Å, and hollows of different stacking aren't told apart.", "search": "The learned potential PET-MAD began 18 scans and 40 guesses with the bonds half made, and refined the lowest, which it also tried at 24 other places. Another learned potential climbed from 32 copies of the lowest tops. DFT tried 4 of the lowest paths, and a lower one may exist. Moves between sites and conformers are taken to be faster than the step. One calculator jumped between all these structures, which is the likely cause of any warning on its trajectory's energy.", "known_errors": ["Against 15 barriers of small molecules on Ru, Rh, Ir and NiAl, derived from measurements (three are those of functionals that match molecular beams, one of them RPBE), the mean absolute error was 0.41 eV (46% of the mean size) in rev-vdW-DF2, 0.50 (55%) in r²SCAN+rVV10, 0.35 (39%) in optB88-vdW and 0.16 (18%) in RPBE. On average rev-vdW-DF2 put the 7 from the gas 0.56 eV (77%) too low, the 5 splittings on the surface 0.29 eV (31%) too low and the 3 recombinations 0.28 eV (22%) too high. In rev-vdW-DF2, 29 differences between them of over 0.2 eV (0.87 on average) were 58% off, and 86% had the right sign. So rev-vdW-DF2 missed our pass mark (0.2 eV and 25%, with differences under 50% off and 85% right in sign). RPBE met it. Trends between faces are barely tested. No measured case had a halogen, a precursor or a large ligand, or was on Mo or a silicide.", "In all 26 whole reactions that were checked against tabulated enthalpies (of metal halides, carbonyls and RuO₄), all four methods put the way from the gaseous precursor to the film too far uphill, by a mean 1.6 to 1.9 eV a molecule (47% to 57% of the mean size). Their spread doesn't show this error, and how it's shared among the steps is unknown.", "A random 162 steps were searched again on PET-MAD alone, about three times as hard and from another seed. In rev-vdW-DF2 its top was over 0.1 eV lower (about 14% of a typical barrier) in 24, and that much higher in 11. Only 10 of the lower ones were converged saddles that lead to the products, and those were at most 0.5 eV lower.", "As a test of the program alone, VASP made r²SCAN+rVV10 single points on the same structures for 1099 steps of smaller fragments without spin. Its barriers differed from our DFT code's by a mean 0.004 eV (0.6% of their mean size), and by at most 0.03."], "outcome": "The top is a saddle that was converged on DFT's forces, with a negative curvature along its mode. DFT relaxations from its two sides gave the structures before and after it. Those could stop at 0.05 eV/Å, so either may be a shelf and no true minimum.", "top_above_the_reactants_eV": {"rev-vdW-DF2": 0.79, "r²SCAN+rVV10": 0.82, "optB88-vdW": 0.83, "RPBE": 0.73, "range": "0.10 eV, 13% of their mean size (0.04 eV without RPBE)"}, "top_above_the_free_molecule_eV": {"rev-vdW-DF2": -2.15, "r²SCAN+rVV10": -2.75, "optB88-vdW": -2.29, "RPBE": -0.45, "range": "2.30 eV, 120% of their mean size (0.60 eV without RPBE)", "signs": "agree"}, "reaction_energy_eV": {"rev-vdW-DF2": -0.06, "r²SCAN+rVV10": -0.04, "optB88-vdW": -0.01, "RPBE": -0.53, "range": "0.52 eV, 325% of their mean size (0.05 eV without RPBE)", "signs": "too near zero to tell"}, "rates": {"about": "By transition-state theory, at kT/h over the highest in free energy of the top and the two sides, with no tunnelling, diffusion or count of equivalent paths. Where two fragments meet, a constant is per site, and is to be multiplied by both coverages. The adsorbate's atoms vibrate harmonically on a rigid slab, with imaginary modes and those under 50 cm⁻¹ raised to that, which understates the entropy of what is loosely bound.", "°C": [200, 300, 400], "forward": {"rev-vdW-DF2_zero_point_change_to_the_top_eV": -0.21, "rev-vdW-DF2_prefactor_over_the_top_at_300_°C_per_s": "1.3e+13", "log10_rate_constant_per_s": {"rev-vdW-DF2": [6.9, 8.0, 8.9], "r²SCAN+rVV10": [6.5, 7.8, 8.6], "optB88-vdW": [6.4, 7.6, 8.5], "RPBE": [7.5, 8.6, 9.3], "range": [1.1, 1.0, 0.8], "range_without_RPBE": [0.5, 0.4, 0.4]}}, "backward": {"rev-vdW-DF2_zero_point_change_to_the_top_eV": -0.07, "rev-vdW-DF2_prefactor_over_the_top_at_300_°C_per_s": "9.2e+11", "log10_rate_constant_per_s": {"rev-vdW-DF2": [3.6, 5.1, 6.1], "r²SCAN+rVV10": [3.5, 5.0, 6.1], "optB88-vdW": [3.6, 5.1, 6.2], "RPBE": [-0.8, 1.5, 3.1], "range": [4.4, 3.6, 3.1], "range_without_RPBE": [0.1, 0.1, 0.1]}}, "from_the_gas": {"about": "Of an ideal gas that is trapped at every collision, and then either leaves or takes this step, on 15 sites a nm².", "collisions_per_site_and_s_at_10_Pa": [5600.0, 5100.0, 4700.0], "log10_chance_per_collision": {"rev-vdW-DF2": [0.0, 0.0, 0.0], "r²SCAN+rVV10": [0.0, 0.0, 0.0], "optB88-vdW": [0.0, 0.0, 0.0], "RPBE": [-0.2, -0.9, -1.5], "range": [0.2, 0.9, 1.5], "range_without_RPBE": [0.0, 0.0, 0.0]}}}, "in_rev-vdW-DF2": {"apart": {"Cu(iPr-amd)*": "Cu to 3 Cu; N to 1 Cu", "Cu(CH3CH(CH3)NC(CH3)NC(CH3)CH3)*": "Cu to 3 Cu", "H*": "H to 3 Cu"}, "along_the_path": {"before": {"eV_against_the_top_on_the_structures_mesh": -0.55, "parting_C19–H20_Å": 1.11, "bonded": "Cu to 3 Cu"}, "top": {"eV_against_the_top_on_the_structures_mesh": 0.0, "parting_C19–H20_Å": 1.62, "bonded": "Cu to 3 Cu; H to 2 Cu"}, "after": {"eV_against_the_top_on_the_structures_mesh": -0.79, "parting_C19–H20_Å": 3.68, "bonded": "Cu to 3 Cu; H to 3 Cu"}}, "at_the_top": {"bonds_to_the_slab_Å": {"Cu1–Cu(s)": [2.41, 2.43, 2.44], "H20–Cu(s)": [1.83, 1.84]}, "own_bonds_Å": {"C2–C6": 1.51, "Cu1–N7": 1.96, "C6–N7": 1.32, "N7–C8": 1.46, "C8–C10": 1.53, "C8–C14": 1.53, "Cu1–N18": 2.25, "C6–N18": 1.36, "N18–C19": 1.35, "C19–C21": 1.51, "C19–C25": 1.51}, "bader_charge_e": -0.0, "bader_charges_e": {"Cu1": 0.36, "C2": 0.02, "C6": 1.01, "N7": -1.11, "C8": 0.37, "C10": 0.02, "C14": 0.01, "N18": -1.17, "C19": 0.5, "C21": 0.02, "C25": 0.02}, "work_function_eV": {"clean": 5.04, "with_it": 3.97}, "d_band_centre_of_the_bonded_atoms_when_clean_eV": -2.45, "largest_move_of_a_slab_atom_Å": 0.07, "wavenumbers_cm-1": "864i 34 42 48 59 73 88 96 113 136 141 151 165 167 198 210 243 253 269 280 306 327 376 389 414 457 502 555 577 633 746 784 811 856 877 896 916 926 936 970 1003 1015 1054 1088 1107 1135 1158 1200 1273 1276 1305 1337 1337 1347 1351 1361 1399 1407 1410 1416 1421 1425 1432 1435 1441 1442 1462 1514 2866 2894 2899 2912 2915 2961 2969 2972 2979 2989 3015 3018 3018 3019 3026 3053", "structure_Å": "Cu1 0.00 0.00 1.91; C2 -0.99 2.32 5.03; H3 -1.56 1.72 5.76; H4 -1.66 3.10 4.65; H5 -0.16 2.80 5.55; C6 -0.49 1.45 3.91; N7 -1.08 0.34 3.52; C8 -2.34 -0.17 4.06; H9 -2.31 -0.04 5.16; C10 -2.45 -1.66 3.76; H11 -3.37 -2.07 4.20; H12 -1.58 -2.21 4.17; H13 -2.48 -1.83 2.67; C14 -3.54 0.60 3.51; H15 -3.59 0.48 2.42; H16 -3.48 1.68 3.73; H17 -4.48 0.21 3.94; N18 0.70 1.65 3.27; C19 1.34 2.81 3.01; H20 1.27 2.95 1.40; C21 0.76 4.18 3.34; H22 1.30 4.95 2.76; H23 0.91 4.41 4.41; H24 -0.30 4.25 3.10; C25 2.84 2.71 3.13; H26 3.10 2.76 4.21; H27 3.35 3.54 2.62; H28 3.21 1.75 2.75; Cu(s) 1.28 0.67 -0.02; Cu(s) -1.31 0.72 -0.02; Cu(s) -0.02 -1.52 0.01; Cu(s) 0.01 2.92 0.07; Cu(s) 2.50 2.94 0.03"}}, "notes": ["Whatever has over nine atoms other than H is in a wider cell than the rest. Each energy is taken against its own cell's clean slab."], "run_times": ["a search for a fragment's poses with the learned potential PET-MAD (128 atoms): 1,737 s on 16 vCPUs (AMD EPYC).", "a search for a step's saddles with the learned potential PET-MAD (128 atoms): 1,025 s on 16 vCPUs (AMD EPYC).", "rev-vdW-DF2 search for a saddle and its ends in our DFT code, with the learned potential PET-MAD choosing the steps, 2 runs (128 atoms): 1,863 to 2,216 s each on 16 vCPUs (AMD EPYC, Intel Xeon).", "rev-vdW-DF2 relaxation of a slab in our DFT code (100 atoms): 52 s on 16 vCPUs (AMD EPYC).", "rev-vdW-DF2 single point on a slab in our DFT code, with a search for lower electronic states, 3 runs (100 to 128 atoms): 39 to 1,270 s each on 16 vCPUs (AMD EPYC, Intel Xeon).", "r²SCAN+rVV10 single point on a slab in our DFT code, with a search for lower electronic states, 2 runs (100 to 128 atoms): 264 to 369 s each on 16 vCPUs (AMD EPYC, Intel Xeon).", "optB88-vdW single point on a slab in our DFT code, with a search for lower electronic states, 2 runs (100 to 128 atoms): 93 to 194 s each on 16 vCPUs (AMD EPYC, Intel Xeon).", "RPBE single point on a slab in our DFT code, with a search for lower electronic states, 2 runs (100 to 128 atoms): 118 to 183 s each on 16 vCPUs (Intel Xeon).", "searches for saddles and their ends with a learned potential, and not DFT (128 atoms): 21 s on one shared H100.", "rev-vdW-DF2 force constants of an adsorbate by finite differences in our DFT code, 5 runs (128 atoms): 830 to 3,340 s each on 16 vCPUs (AMD EPYC, Intel Xeon)."]}